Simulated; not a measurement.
{"formula": "Cu2Se3S", "space_group": "Pm", "property": "optical response and colour of a metal", "method": {"name": "r²SCAN", "program": "dft", "known_error": "In our tests on 21 metals, its reflectance near 633 nm missed the measured one by 4 percentage points in the median, but by 19 to 28 in copper, TiN and AuAl₂, and in an earlier test by 38 in VN."}, "notes": ["The spectrum is that of independent particles, without local fields or spin–orbit coupling. The free electrons' damping isn't calculated, but taken as 0.1 eV. The transitions between bands are smeared by 0.1 eV, and their lifetimes, which would smooth peaks and dips, are left out.", "A reflectance is a flat surface's at normal incidence, and the colour is that of its mirror reflection in daylight. They and ε are means over polarisations. The film is free-standing and has that mean ε, and the sunlight is AM1.5G. The sphere is far smaller than the wavelength, and a value for a range is a mean over photon energy. The dip is the lowest clear local minimum from 390 to 750 nm, and its place is only rough.", "r²SCAN puts the filled d bands of Cu too high, so any transitions from them begin too low, in a true metal by some tenths of an eV.", "The lowest plasmon is taken as the first energy at which ε₁ rises through zero with an ε₂ under 2, or under 5 if that zero is sharp. The strongest peak of energy loss can lie far higher. Over 8 eV ε₁ often grazes zero, so the plasmon can be many eV wide, and another zero could have counted. Its energy hasn't been tested against measurement."], "structure": {"cell": {"a": 4.94, "b": 3.724, "c": 6.126, "beta": 89.94}, "sites": [["Cu", "1a", 0, 0, 0], ["Cu", "1b", 0.4728, 0.5, 0.4776], ["Se", "1a", 0.1667, 0, 0.6044], ["Se", "1a", 0.7932, 0, 0.3736], ["Se", "1b", 0.6597, 0.5, 0.8827], ["S", "1b", 0.3018, 0.5, 0.097]], "relaxed_in": "r²SCAN", "starting_structure": "a calculated one from the Open Quantum Materials Database"}, "values": {"unscreened_plasma_energy_of_free_electrons_eV": 4.62, "least_unscreened_plasma_energy_over_polarisations_eV": 4.09, "polarisation_of_plasmon_and_onset": "in the direction in which the crystal conducts best", "lowest_plasmon_eV": 19.34, "interband_onset_eV": null, "reflectance_percent": {"450 nm": 36, "550 nm": 25, "633 nm": 22, "650 nm": 24}, "permittivity_at_633_nm": {"ε1": 2.9, "ε2": 4.0}, "dip_in_reflectance": {"wavelength_nm": 620, "reflectance_percent": 22}, "interband_ε2": {"0.5 eV": 17, "0.75 eV": 17, "1 eV": 11, "1.25 eV": 6.1, "1.5 eV": 4.2, "2 eV": 3.9, "3 eV": 9.8, "5 eV": 6.6}, "colour_CIELAB": {"L*": 57, "a*": 1, "b*": -14, "C*": 14}, "sunlight_absorbed_by_an_opaque_piece_percent": 52, "daylight_through_a_10_nm_film_percent": 58, "width_of_hyperbolic_range_eV": 0.0, "absorption_of_a_small_sphere_in_water_um2_per_um3": {"400 to 700 nm": 18, "700 to 1350 nm": 18}, "mean_interband_ε2_from_800_to_2500_nm": 11}, "ground_state": {"method": "r²SCAN", "program": "dft", "energy_above_hull_meV_per_atom": 34, "magnetic_order": "none"}, "notes_on_the_results": {"notes": ["The free electrons' plasma energy is 4.62 eV (5.1 along a, 4.6 along b and 4.1 along c). The plasmon is given for light polarised in the direction in which the crystal conducts best. That polarisation's ε₁ first rises through zero at 1.65 eV, but with an ε₂ of 4.5 that is too damped to count as a plasmon. With such a loss a zero counts only if its width is under a fifth of its energy, and this one's width is 0.55 eV. The lowest zero that is sharp, or has little loss, is the plasmon at 19.34 eV.", "Up to 8 eV, the mean ε₂ of the transitions between bands has local peaks of 10 at 2.9 eV and 8.8 at 6.6 eV. For light polarised in the direction in which the crystal conducts best, the ε₂ of the transitions between bands is already over 1 at 0.3 eV, the lowest energy that is looked at, so no onset is given. A clear window, in which it stays under 1 just above the plasmon, is looked for only where the plasmon lies under 5 eV.", "At 633 nm, depending on the polarisation, the reflectance runs from 20 to 26%, a contrast of 6 points.", "Between 0.5 and 5 eV, a small sphere of it in water absorbs with its most prominent peak at 1.61 eV, where its cross-section for each volume is 33 μm² per μm³ and ε is −4.4 + 3.9i for the polarisation that absorbs most. The sphere's plasmon needs ε₁ near −3.5 and a small ε₂.", "From 6.71 eV to 8 eV, the highest that is looked at, ε₁ is negative for one polarisation and positive for another, and that is the widest of several such stretches. But to count as hyperbolic it has to be larger in size than ε₂ in both, and no such range is 0.05 eV wide. Within that stretch it comes nearest at 7.80 eV, where ε is −2.0 + 7.0i along a and 1.7 + 5.3i along b."]}, "run_times": {"this_property": ["r²SCAN single point with independent-particle optics (6 atoms, 480 k-points, 240-point k-mesh for the optics, 81 bands, k·p interpolation between the k-points): 78 s on 4 vCPUs (AMD EPYC)."]}}